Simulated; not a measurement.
{"formula": "InTa4Te6Se2", "space_group": "Imm2", "property": "refractive index and optical absorption", "method": {"name": "r²SCAN+rVV10 by independent particles, moved to HSE06's gap, without excitons, local fields, phonons or spin–orbit coupling", "program": "dft", "known_error": "We have no test on magnets, and in our tests on 54 other crystals with direct gaps over 1.2 eV, it missed the refractive index measured below the gap by 3% on average."}, "notes": ["Spin–orbit coupling, which is left out, may change the gap and this spectrum.", "The onsets share the error of HSE06's gap. We have no test on such magnets, and in our tests on 44 magnetic insulators of 3d metals HSE06 missed the measured gap by 0.7 eV on average.", "Coordinates of k are in the reciprocal axes of the conventional cell.", "The remaining notes are on the crystal's structure and ground state.", "r²SCAN+rVV10 can choose the wrong magnetic order, or give one to a crystal that really has none."], "caution": "Some of these results are doubtful; see the notes after them.", "structure": {"cell": {"a": 7.798, "b": 8.037, "c": 11.073}, "sites": [["In", "2a", 0, 0, 0], ["Ta", "4c", 0.1852, 0, 0.4184], ["Ta", "4d", 0, 0.2093, 0.6088], ["Te", "4c", 0.266, 0, 0.6599], ["Te", "4c", 0.2745, 0, 0.1526], ["Te", "4d", 0, 0.2884, 0.8739], ["Se", "4d", 0, 0.2589, 0.3846]], "relaxed_in": "r²SCAN+rVV10", "starting_structure": "a guess, made by putting other elements into another crystal's structure, and relaxing or resizing it with learned potentials"}, "values": {"refractive_index_at_long_wavelengths": 3.71, "electronic_permittivity": 13.7, "refractive_index_at_589_nm": 3.41, "refractive_index_at_589_nm_by_polarisation": {"along a": 3.48, "along b": 3.09, "along c": 3.63}, "birefringence_at_long_wavelengths": 0.163, "birefringence_at_589_nm": 0.538, "abbe_number": null, "onset_of_direct_absorption_at_1_per_μm_eV": 1.06, "onset_above_band_gap_eV": 0.36, "onset_of_direct_absorption_at_10_per_μm_eV": 1.2, "direct_absorption_at_589_nm_per_μm": 18, "efficiency_of_an_ideal_solar_cell_0.5_μm_thick_by_direct_absorption_percent": 19.8}, "ground_state": {"method": "r²SCAN+rVV10", "program": "dft", "energy_above_hull_meV_per_atom": 4, "magnetic_order": "ferromagnetic", "kind_of_order_is_decided_in_this_method": false}, "notes_on_the_results": {"notes": ["Every transition is moved up by 0.42 eV, which makes the least direct gap 0.75 eV, as in HSE06. The band gap in HSE06 is 0.70 eV, and without phonons nothing is absorbed between the two.", "The transition across r²SCAN+rVV10's least direct gap, at the zone-boundary point k = (0, 0, 1), is weak: its Kane energy 2|p|²/m is 0.07 eV, as a mean over polarisations (0.00 along a, 0.20 along b and 0.00 along c). The first transition at that point whose mean Kane energy is 1 eV or more lies 1.78 eV higher.", "Direct absorption that is under 1 per μm, but can still matter in a thick piece, begins at the least direct gap of 0.75 eV.", "Some polarisation reaches 1 per μm at 0.76 eV, and at 1.08 eV all of them do, a spread of 0.31 eV. By axis, it is first reached at 1.08 eV along a, 0.76 eV along b and 1.06 eV along c. In between, the strongest absorption falls back to 0.91 per μm, at 1.04 eV.", "Up to 8 eV, the mean ε₂, smoothed by 0.1 eV, has peaks of 11 at 1.8 eV, 13 at 4.0 eV, 13 at 4.6 eV and 13 at 5.8 eV.", "Light of 589 nm lies above the direct gap, so the index there is the real part of a complex one, which we haven't tested and which can change fast with the wavelength. The mean index rises by 0.5266 from 656 to 486 nm, for an Abbe number of 4.6, which doesn't count, since the crystal absorbs at or near those wavelengths.", "Sunlight (AM1.5G) offers 60.5 mA/cm² above the band gap of 0.70 eV, of which a film 500 nm thick on a mirror, with no reflection at its front, absorbs 50.7. With only the radiative loss of a perfect absorber with that gap, a film's efficiency would be 19.8%. That is as uncertain as the absorption near the edge.", "The shift exceeds the gap that it corrects, so the strength of the absorption near the edge is uncertain. Where that absorption is strong, the index is uncertain too, even at long wavelengths. In a magnet one shift for all transitions is crude, and those within an ion's own shell, which colour many such crystals, are missing. If p, d or f levels of Te form a band edge, spin–orbit coupling mixes them, which can brighten a weak or forbidden transition, though not one that parity forbids, and can shrink the spread between polarisations.", "HSE06 can hold up moments and open a false gap in a compound of a 4d or 5d metal that is really a metal, as many ruthenates and molybdates are.", "The remaining notes are on the crystal's structure and ground state.", "The magnetic order is undecided, since the lowest states are too close to rank with confidence.", "The gap depends on the order: in r²SCAN+rVV10 and on the same k-points, another state, with opposed spins and no net moment, has a gap that is 0.06 eV wider.", "In r²SCAN+rVV10, a gap as narrow as this crystal's is often half the real one, or less."]}, "run_times": {"this_property": ["HSE06 single point with band energies, 2 runs (13 atoms, 3×3×3 k-mesh, spin-polarised): 80 s (bands at 4 k-points) and 1.7 min (bands at 8 k-points) on 16 vCPUs (AMD EPYC).", "PBEsol+U single point, 2 runs (13 atoms, 2×2×2 k-mesh, spin-polarised): 24 to 96 s each on 4 vCPUs (AMD EPYC).", "HSE06 single point (13 atoms, 3×3×3 k-mesh, spin-polarised): 53 s on 16 vCPUs (AMD EPYC).", "r²SCAN+rVV10 single point with independent-particle optics (13 atoms, 128 k-points, 180 bands, k·p interpolation between the k-points, spin-polarised): 85 s on 16 vCPUs (AMD EPYC).", "r²SCAN+rVV10 single point with independent-particle optics (13 atoms, 128 k-points, 1 k-point for the optics, 37 empty bands, spin-polarised): 62 s on 16 vCPUs (AMD EPYC).", "Together these used 1.8 vCPU-hours."]}}